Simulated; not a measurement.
{"formula": "LaAuO3", "space_group": "Pbcm", "property": "elastic stiffness", "method": {"name": "r²SCAN, from the stresses under strains of about 1% with the atoms relaxed, at 0 K", "program": "dft", "known_error": "In our tests of r²SCAN on semiconductors and insulators without moments, the bulk modulus was typically 6% from the measured one (167 crystals), and the shear modulus 4%, mostly too high (57)."}, "notes": ["The constants are the independent ones, in Voigt's notation, with x along a and y in the plane of a and b.", "The first three moduli are a polycrystal's, as Hill's means of Reuss's and Voigt's bounds, and they give the sound speeds and the Debye temperature. The hydrostatic bulk modulus is a single crystal's, in the limit of zero pressure. The minimum conductivity is Cahill's estimate of what vibrations alone would carry in the same solid fully disordered, at high temperature, and isn't the crystal's.", "An elastically stable crystal can still have unstable vibrations.", "The values leave out spin–orbit coupling.", "The remaining notes are on the crystal's structure and ground state.", "In our tests on compounds of Rh, Ir, Pd, Pt or Au with oxygen or a halogen, the gap in r²SCAN was typically 30 to 50% narrower than HSE06's, which may itself be too wide."], "values": {"bulk_modulus_GPa": 116, "shear_modulus_GPa": 50.9, "young_modulus_GPa": 133, "poisson_ratio": 0.31, "elastically_stable": true, "elastic_constants_GPa": {"C11": 149, "C12": 75.1, "C13": 84.4, "C22": 161, "C23": 89.3, "C33": 280, "C44": 61.3, "C55": 41.1, "C66": 46.9}, "density_g_per_cm3": 8.43, "hydrostatic_bulk_modulus_GPa": 111, "bulk_modulus_bounds_GPa": [111, 121], "shear_modulus_bounds_GPa": [49.2, 52.6], "universal_anisotropy_index": 0.44, "bulk_over_shear_modulus": 2.28, "young_moduli_along_x_y_z_GPa": [106, 114, 215], "linear_compressibilities_along_x_y_z_per_TPa": [4.24, 3.6, 1.15], "longitudinal_sound_speed_km_per_s": 4.67, "transverse_sound_speed_km_per_s": 2.46, "mean_sound_speed_km_per_s": 2.75, "debye_temperature_K": 331, "minimum_lattice_thermal_conductivity_W_per_m_K": 0.87}, "structure": {"cell": {"a": 4.045, "b": 13.111, "c": 5.705}, "sites": [["La", "4d", 0.235, 0.0818, 0.25], ["Au", "4d", 0.428, 0.8295, 0.25], ["O", "4c", 0.3311, 0.25, 0], ["O", "8e", 0.2438, 0.5795, 0.5061]], "relaxed_in": "r²SCAN", "starting_structure": "a measured one from the Crystallography Open Database"}, "ground_state": {"method": "r²SCAN", "program": "dft", "energy_above_hull_meV_per_atom": 0, "magnetic_order": "none"}, "run_times": {"this_property": ["r²SCAN relaxation in a fixed cell for the elastic constants, 7 runs (20 atoms, 72 k-points): from 11 s (3 steps) to 28 s (5 steps) on 16 vCPUs, summing to 2.4 min."]}}